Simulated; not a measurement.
{"formula": "FeIrSe4", "space_group": "P2_1/c", "property": "magnetic ground state among collinear orders", "method": {"name": "r²SCAN", "program": "dft", "known_error": "On metals of V to Ni other than oxides and halides in our tests, it told rightly whether a magnet has a net moment or is an antiferromagnet in 82 of 96, made strong magnets' net moments 14% too large on average, and gave moments to 13 of 22 that have no magnetic order. Its competing phases and elements may have used any of our builds. Put on one zero, their energies agreed within 0.13 meV per atom in nine of ten, but about one magnetic run in fifty ended in another state."}, "notes": ["The moments are spins alone, and a site's is that within a sphere whose radius is about 0.4 of its atom's shortest bond.", "The values with spin–orbit coupling rest on a further run, with no atom moved and the spins started along c. All the others leave it out.", "Plain r²SCAN's moments in the antiferromagnetic metals that we tested were about right where the measured ones are large, but 1 to 2 μB too high where those are about 2 μB or less. Plain r²SCAN also gives moments, small or large, to many metals that have no magnetic order.", "Without a U, r²SCAN can turn an insulating sulfide or selenide with moments into a metal, as r²SCAN did GaV₄S₈ in our tests, though most such metals had no gap in HSE06 either."], "caution": "Some of these results are doubtful; see the notes after them.", "structure": {"cell": {"a": 6.089, "b": 6.014, "c": 6.042, "beta": 89.16}, "sites": [["Fe", "2a", 0, 0, 0], ["Ir", "2d", 0.5, 0, 0.5], ["Se", "4e", 0.1218, 0.1201, 0.6189], ["Se", "4e", 0.3774, 0.6227, 0.6255]], "relaxed_in": "r²SCAN", "starting_structure": "a calculated one from the Alexandria database"}, "values": {"magnetic_order": "antiferromagnetic", "kind_of_order_is_decided_in_this_method": true, "net_moment_μB_per_formula_unit": 0.0, "site_moments_μB": {"Fe": [2.97, -2.97]}, "with_spin_orbit": {"sizes_of_spin_moments_μB": {"Fe": 2.97}}, "without_it_on_the_same_k_points": {"sizes_of_spin_moments_μB": {"Fe": 2.97}}, "list_of_orders": [{"order": "the ground state's order (spins opposed in all of the Fe–Fe pairs at 4.26 Å and none at 6.09 Å)", "energy_meV_per_magnetic_atom": -23}, {"order": "spins opposed in all of the Fe–Fe pairs at 4.26 Å and all at 6.09 Å", "energy_meV_per_magnetic_atom": -11.4}, {"order": "parallel spins", "energy_meV_per_magnetic_atom": 0}, {"order": "spins opposed in none of the Fe–Fe pairs at 4.26 Å and all at 6.09 Å", "energy_meV_per_magnetic_atom": 16.8}]}, "ground_state": {"method": "r²SCAN", "program": "dft", "energy_above_hull_meV_per_atom": 69}, "notes_on_the_results": {"notes": ["By their coarse meshes of k-points, the list's energies can be several meV off.", "Spins are opposed in all of the Fe–Fe pairs at 4.26 Å and in none at 6.01 Å. The spins form alternating (001) layers, 3.0 Å apart.", "This is the lowest state found from 23 collinear starts. The list's distances and energies, per Fe, are from rougher runs with fewer k-points, on one structure close to the final one. With the two compared states relaxed and with the full k-points, this state lies 22 meV per Fe below parallel spins. The list leaves out further states, from +35 up."]}}